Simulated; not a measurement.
{"film": "amorphous Ta₂O₅", "guest": "Mn", "charge": "+3", "method": "Plane-wave PAW DFT in our DFT code, at Γ, in fixed periodic cells with one added atom of the guest. Many starts were proposed by a learned potential, and r²SCAN found every structure here, with a cutoff of 330 eV, coarse grids and a held total spin. Energies are single points at those structures, with a free spin and the program's search for lower electronic states, in r²SCAN, r²SCAN+rVV10 and PBEsol at 570 eV, and in HSE06 and DD-PBE0 at 510 eV. (The cutoffs are smooth, and the program's warnings quote their upper ends, 10% higher.) Another method may prefer another site, spin or path than r²SCAN's. DD-PBE0 is PBE0 with 1/ε∞ of exact exchange, here 0.23. A full shell with a wide gap was tested for a magnetic state only in r²SCAN. There is no spin–orbit coupling, and no thermal or zero-point term. A cell's highest filled and lowest empty Kohn–Sham levels are given where they lie at the guest, shifted for its images, which can put them outside the gap.", "cells": "The film is modelled by 6 periodic cells, with no surface, which were chosen from 8 for a low energy and a wide gap. First the learned potential PET-MAD-S 1.6 quenched them from the melt at a median rate of about 70 K/ps, with springs to keep hot anions from pairing. r²SCAN, in an earlier build of our DFT code, then aged each by keeping whichever of over 100 local disturbances lowered it, and r²SCAN+rVV10 relaxed it to zero stress. This record uses 3 of them.", "check_against_measurements": "This film and charge haven't been checked. In the method's main check, which it missed, singly charged ions' barriers in SiO₂ and As₂Se₃ were about a quarter too low. Six looser comparisons were from 56% too low to 31% too high, and four disputed or doubtful measurements were missed by factors of 2 to 9.", "known_errors": "Cells' barriers scatter by a median 21% of their mean. A missed chain leaves a barrier too high, and a missed site too low. Searched twice as hard from another seed, 11 barriers under 2.8 eV moved by a mean of 7% (37% at worst). Higher ones are usually too high: 11 moved by a mean of 12% (39% at worst), mostly downwards. The RPA, at r²SCAN's structures, differed from 113 full shells' barriers by a mean of 4%, and VASP's r²SCAN from 14 barriers by 1%. In cells four times as large, 9 barriers at charge +1 moved by a mean of 1.4%, and 3 other saddles weren't found again. Real films have rarer and deeper traps, and other defects, than a few small cells do.", "film_alone": {"atoms_in_a_cell": {"O": 75, "Ta": 30}, "density_g_per_cm3": 7.82, "r²SCAN_permittivity_at_Γ_as_a_median_of_three_cells": {"static": 22.33, "optical": 4.35}, "gap_at_Γ_eV": {"r²SCAN": 3.74, "r²SCAN+rVV10": 3.73, "PBEsol": 3.27, "HSE06": 4.81, "DD-PBE0": 5.39}}, "definitions": "A cell's barrier is the highest top on the lowest chain of hops found that takes the guest from its lowest site to a site at least 10 Å away, and counts from the lowest site. The search, in r²SCAN, pulled the guest from the low sites in many directions, ran elastic bands between some of them, converged the saddles that mattered, and relaxed to both sides of each. The other methods were run only at the first site and r²SCAN's one or two highest tops, so they can miss their own highest. It's that atom's own barrier, with no field and no other defect. The charge is the whole cell's, and the barrier has no correction for its images. The film's strain energy is that of its atoms as they stand, with the guest taken away, over the untouched film. Its lasting change compares the last site with the first, each emptied and relaxed. Two of the film's atoms count as bonded up to 0.33 Å over their covalent radii's sum, unless both are Si, Ge, B or P and they share two or more N, O or C neighbours. A bond is listed as broken or made only if their distance also changes by over 0.5 Å, and a metal's contacts with metals, Si or Ge aren't listed.", "this_charge's_mean_energy_over_the_stablest_at_mid-gap_eV": {"r²SCAN": 0.35, "HSE06": 0.52}, "mean_barrier_eV": {"r²SCAN": 2.0, "r²SCAN+rVV10": 1.99, "PBEsol": 2.01, "HSE06": 2.08, "DD-PBE0": 2.06}, "methods_spread_percent_of_r²SCAN's": 5, "methods_agree_on_the_cells'_order": true, "rates": {"about": "log₁₀ of the rate a second of such a move, from each method's mean barrier, with an assumed prefactor of 10¹³ a second, no field, and the film and the charge unchanged. An error of 0.2 eV is 1.5 powers of ten at 400 °C.", "100 °C": {"r²SCAN": -14.0, "r²SCAN+rVV10": -13.9, "PBEsol": -14.1, "HSE06": -15.1, "DD-PBE0": -14.8, "r²SCAN's_slowest_and_fastest_cells": [-16.3, -12.1]}, "400 °C": {"r²SCAN": -2.0, "r²SCAN+rVV10": -1.9, "PBEsol": -2.0, "HSE06": -2.6, "DD-PBE0": -2.4, "r²SCAN's_slowest_and_fastest_cells": [-3.3, -0.9]}}, "by_cell": {"cell 1": {"search": "140 pulls and 7 bands met 92 sites and 15 converged saddles, in 5,078 force calls, of which the last 3,941 gained little or nothing.", "barrier_eV": {"r²SCAN": 1.97, "r²SCAN+rVV10": 1.97, "PBEsol": 2.01, "HSE06": 2.02, "DD-PBE0": 2.01}, "r²SCAN": {"lowest_site": {"film's_bonds_changed": "none", "neighbours_Å": "O 1.82, O 1.92, O 1.92, O 1.93", "guest's_Bader_charge_e": 1.8, "cell's_moment_μB": 4.0, "guest's_Hirshfeld_moment_μB": 3.65, "highest_filled_level": {"over_the_film's_valence_edge_eV": -0.39, "share_on_the_guest": 0.26}, "lowest_empty_level": {"over_the_film's_valence_edge_eV": 2.07, "share_on_the_guest": 0.52}, "film's_strain_energy_eV": 4.04, "atoms_within_3.6_Å_of_the_guest_xyz": "O 0.95 1.22 0.95; O 0.05 -0.89 1.70; O -0.44 -1.39 -1.25; O -0.64 1.53 -0.98; O 1.96 -1.93 -0.21; O 1.94 1.44 -1.43; O -2.03 0.53 2.04; Ta 1.05 2.83 -0.34; Ta 1.19 0.57 2.78; Ta 1.29 -2.17 -1.95; Ta -1.90 -1.40 2.16; O -2.61 -0.08 -1.96; Ta -2.26 1.85 -2.08"}, "highest_top": {"distance_from_the_lowest_site_Å": 4.6, "film's_bonds_changed_since_then": {"broken": {"Ta–O": 2}}, "neighbours_Å": "O 1.80, O 1.89, O 2.16, O 2.25, O 2.63", "guest's_Bader_charge_e": 1.77, "cell's_moment_μB": 4.0, "guest's_Hirshfeld_moment_μB": 3.76, "highest_filled_level": {"over_the_film's_valence_edge_eV": -0.42, "share_on_the_guest": 0.18}, "lowest_empty_level": {"over_the_film's_valence_edge_eV": 0.93, "share_on_the_guest": 0.53}, "film's_strain_energy_eV": 5.1, "atoms_within_3.6_Å_of_the_guest_xyz": "O -0.15 -0.73 -1.64; O 1.77 0.34 -0.57; O -0.91 1.93 -0.32; O 0.24 -0.88 2.06; O -1.52 -2.15 -0.06; Ta 1.68 -0.10 -2.48; O -2.64 0.25 -1.51; Ta -2.15 -1.51 -1.70; O 0.96 -3.06 0.53; O -1.24 1.33 2.73; O 0.57 1.43 -2.98; O 2.49 1.44 1.89; Ta 1.68 -2.27 1.99; O 3.01 -1.22 1.23; Ta -1.21 -0.44 3.33; Ta -2.95 1.97 -0.60"}, "hops": [{"top_eV": 1.07, "neighbours_at_the_top_Å": "O 1.83, O 1.90, O 1.99, O 2.02, O 2.45, O 2.45", "next_site_eV": 0.83, "neighbours_there_Å": "O 1.86, O 1.87, O 1.90, O 1.93, O 2.13", "guest_moves_Å": 2.3, "film's_largest_move_Å": 0.5, "lesser_sites_passed": 1}, {"top_eV": 1.49, "neighbours_at_the_top_Å": "O 1.79, O 1.81, O 2.02, O 2.12, O 2.56", "next_site_eV": 0.77, "neighbours_there_Å": "O 1.82, O 1.86, O 1.88, O 1.98", "guest_moves_Å": 2.0, "film's_largest_move_Å": 0.7, "lesser_sites_passed": 1}, {"top_eV": 1.97, "neighbours_at_the_top_Å": "O 1.80, O 1.89, O 2.16, O 2.25, O 2.63", "next_site_eV": 1.14, "neighbours_there_Å": "O 1.84, O 1.92, O 1.95, O 2.08, O 2.19", "guest_moves_Å": 2.9, "film's_largest_move_Å": 0.5}, {"top_eV": 1.43, "neighbours_at_the_top_Å": "O 1.83, O 1.89, O 1.90, O 2.01, O 2.35", "next_site_eV": 0.31, "neighbours_there_Å": "O 1.87, O 1.87, O 1.90, O 1.93, O 2.19", "guest_moves_Å": 2.8, "film's_largest_move_Å": 0.4, "lesser_sites_passed": 1}, {"top_eV": 1.42, "neighbours_at_the_top_Å": "O 1.84, O 1.91, O 2.02, O 2.18, O 2.27, O 2.34", "next_site_eV": 1.01, "neighbours_there_Å": "O 1.86, O 1.90, O 1.96, O 2.04, O 2.19, O 2.22", "guest_moves_Å": 3.2, "film's_largest_move_Å": 0.5, "lesser_sites_passed": 2}], "film's_bonds_changed_at_the_end": "none", "lasting_change_in_the_film_eV": 0.0}}, "cell 2": {"search": "302 pulls and 12 bands met 101 sites and 28 converged saddles, in 10,487 force calls, of which the last 3,795 gained little or nothing.", "barrier_eV": {"r²SCAN": 1.86, "r²SCAN+rVV10": 1.84, "PBEsol": 1.87, "HSE06": 1.96, "DD-PBE0": 1.94}, "r²SCAN": {"lowest_site": {"film's_bonds_changed": {"broken": {"Ta–O": 3}, "made": {"Ta–O": 3}}, "neighbours_Å": "O 1.88, O 1.92, O 1.94, O 1.98, O 2.11", "guest's_Bader_charge_e": 1.83, "cell's_moment_μB": 4.0, "guest's_Hirshfeld_moment_μB": 3.66, "highest_filled_level": {"over_the_film's_valence_edge_eV": 0.05, "share_on_the_guest": 0.5}, "lowest_empty_level": {"over_the_film's_valence_edge_eV": 2.08, "share_on_the_guest": 0.54}, "film's_strain_energy_eV": 4.52, "atoms_within_3.6_Å_of_the_guest_xyz": "O -1.36 0.39 -1.24; O -1.24 -1.26 0.75; O 1.28 -0.29 1.43; O 0.70 1.62 -0.90; O -0.89 1.19 1.50; Ta -1.08 2.45 -1.55; Ta 0.58 1.35 2.74; Ta -2.30 -0.15 2.13; O 0.59 -3.10 0.04; O 1.86 2.19 1.37; O 3.21 0.50 -0.25; O -0.64 -0.64 3.33; Ta 2.58 2.27 -0.56; Ta -1.45 -3.18 0.26; O -2.67 -2.05 -1.16"}, "highest_top": {"distance_from_the_lowest_site_Å": 10.9, "film's_bonds_changed_since_then": {"broken": {"Ta–O": 2}, "made": {"Ta–O": 6}}, "neighbours_Å": "O 1.80, O 1.85, O 1.87, O 2.29, O 2.35, O 2.65", "guest's_Bader_charge_e": 1.76, "cell's_moment_μB": 4.0, "guest's_Hirshfeld_moment_μB": 3.56, "highest_filled_level": {"over_the_film's_valence_edge_eV": -0.34, "share_on_the_guest": 0.3}, "lowest_empty_level": {"over_the_film's_valence_edge_eV": 1.73, "share_on_the_guest": 0.51}, "film's_strain_energy_eV": 4.9, "atoms_within_3.6_Å_of_the_guest_xyz": "O 1.59 0.40 0.73; O 0.16 -1.63 0.85; O -0.65 1.62 -0.66; O -0.30 -1.42 -1.78; O -1.76 0.30 1.52; O -2.47 -0.55 -0.78; Ta -2.47 1.35 0.06; Ta -0.99 -2.60 -0.49; O 0.27 -0.11 3.18; O 1.72 2.22 -1.54; Ta 1.35 -1.62 2.47; Ta 2.88 1.58 -0.06; O -2.22 -2.33 1.16; O 2.01 -2.22 -1.91"}, "hops": [{"top_eV": 1.11, "neighbours_at_the_top_Å": "O 1.86, O 1.89, O 1.97, O 2.38, O 2.41, O 2.42, O 2.59", "next_site_eV": 0.11, "neighbours_there_Å": "O 1.89, O 1.91, O 1.95, O 1.99, O 2.12", "guest_moves_Å": 0.1, "film's_largest_move_Å": 0.6, "lesser_sites_passed": 2}, {"top_eV": 1.77, "neighbours_at_the_top_Å": "O 1.87, O 1.92, O 1.94, O 2.33, O 2.40", "next_site_eV": 0.52, "neighbours_there_Å": "O 1.85, O 1.86, O 1.88, O 1.97, O 2.19", "guest_moves_Å": 3.4, "film's_largest_move_Å": 1.3, "lesser_sites_passed": 1}, {"top_eV": 1.55, "neighbours_at_the_top_Å": "O 1.84, O 1.86, O 1.95, O 2.41, O 2.57", "next_site_eV": 1.18, "neighbours_there_Å": "O 1.89, O 1.92, O 1.93, O 1.99", "guest_moves_Å": 2.6, "film's_largest_move_Å": 0.6}, {"top_eV": 1.63, "neighbours_at_the_top_Å": "O 1.90, O 1.92, O 1.98, O 2.10, O 2.33, O 2.47", "next_site_eV": 0.57, "neighbours_there_Å": "O 1.90, O 1.91, O 1.94, O 2.09, O 2.14, O 2.49", "guest_moves_Å": 0.9, "film's_largest_move_Å": 1.2, "lesser_sites_passed": 1}, {"top_eV": 1.36, "top_is": "a site with next to no barrier beside it", "neighbours_at_the_top_Å": "O 1.82, O 1.84, O 1.95, O 2.18", "next_site_eV": 0.09, "neighbours_there_Å": "O 1.84, O 1.85, O 1.92, O 1.92", "guest_moves_Å": 3.4, "film's_largest_move_Å": 0.7, "lesser_sites_passed": 3}, {"top_eV": 1.86, "neighbours_at_the_top_Å": "O 1.80, O 1.85, O 1.87, O 2.29, O 2.35, O 2.65", "next_site_eV": 0.43, "neighbours_there_Å": "O 1.85, O 1.90, O 2.00, O 2.01, O 2.05, O 2.60", "guest_moves_Å": 3.5, "film's_largest_move_Å": 0.9, "lesser_sites_passed": 2}], "film's_bonds_changed_at_the_end": {"broken": {"Ta–O": 3}, "made": {"Ta–O": 3}}, "lasting_change_in_the_film_eV": 0.0}}, "cell 3": {"search": "6 paths that a learned potential proposed, 241 pulls and 12 bands met 111 sites and 31 converged saddles, in 9,760 force calls, of which the last 4,184 gained little or nothing.", "barrier_eV": {"r²SCAN": 2.17, "r²SCAN+rVV10": 2.17, "PBEsol": 2.15, "HSE06": 2.26, "DD-PBE0": 2.24}, "r²SCAN": {"lowest_site": {"film's_bonds_changed": "none", "neighbours_Å": "O 1.82, O 1.87, O 1.99, O 2.05, O 2.11", "guest's_Bader_charge_e": 1.85, "cell's_moment_μB": 4.0, "guest's_Hirshfeld_moment_μB": 3.61, "highest_filled_level": {"over_the_film's_valence_edge_eV": -0.18, "share_on_the_guest": 0.48}, "lowest_empty_level": {"over_the_film's_valence_edge_eV": 2.05, "share_on_the_guest": 0.56}, "film's_strain_energy_eV": 3.91, "atoms_within_3.6_Å_of_the_guest_xyz": "O -0.33 -1.42 -1.10; O -0.04 1.14 1.49; O -1.71 -0.67 0.76; O 2.02 -0.34 0.10; O -0.83 1.14 -1.57; O 1.63 2.02 -0.89; O 0.14 -1.39 2.48; Ta -1.37 0.05 2.58; O 1.45 -0.23 -2.67; Ta -2.39 -2.06 -0.45; Ta 0.72 1.80 -2.68; Ta 0.64 -2.05 -2.63; Ta 3.00 1.63 0.25; Ta 2.94 -1.95 0.35; O -2.92 -0.76 -1.89; O 2.60 1.32 2.09"}, "highest_top": {"distance_from_the_lowest_site_Å": 5.5, "film's_bonds_changed_since_then": {"broken": {"Ta–O": 1}, "made": {"Ta–O": 2}}, "neighbours_Å": "O 1.82, O 2.03, O 2.19, O 2.20, O 2.34, O 2.40", "guest's_Bader_charge_e": 1.83, "cell's_moment_μB": 4.0, "guest's_Hirshfeld_moment_μB": 3.74, "highest_filled_level": {"over_the_film's_valence_edge_eV": -0.21, "share_on_the_guest": 0.32}, "lowest_empty_level": {"over_the_film's_valence_edge_eV": 1.24, "share_on_the_guest": 0.54}, "film's_strain_energy_eV": 5.83, "atoms_within_3.6_Å_of_the_guest_xyz": "O -0.08 1.64 0.79; O 2.02 -0.03 -0.23; O -2.18 0.05 -0.15; O 0.77 -2.04 -0.30; O -0.19 -0.49 -2.28; O 0.23 -1.30 2.00; O -1.05 1.73 -1.96; Ta 2.18 -1.72 1.19; Ta 1.43 -1.66 -2.13; O -2.12 -2.30 1.29; Ta -2.83 1.60 -1.18; O 2.37 -0.47 2.61; Ta 0.70 2.77 2.13"}, "hops": [{"top_eV": 1.04, "neighbours_at_the_top_Å": "O 1.80, O 1.87, O 1.92, O 1.94, O 2.46", "next_site_eV": 0.36, "neighbours_there_Å": "O 1.85, O 1.86, O 1.89, O 1.92", "guest_moves_Å": 2.3, "film's_largest_move_Å": 0.6}, {"top_eV": 1.86, "neighbours_at_the_top_Å": "O 1.80, O 1.87, O 1.94, O 2.04, O 2.39", "next_site_eV": 1.53, "neighbours_there_Å": "O 1.85, O 1.85, O 1.87, O 1.90", "guest_moves_Å": 2.2, "film's_largest_move_Å": 0.6}, {"top_eV": 2.05, "top_is": "the highest point of a pull or a band, as no saddle converged", "neighbours_at_the_top_Å": "O 1.84, O 1.84, O 1.89, O 2.31, O 2.50", "next_site_eV": 1.12, "neighbours_there_Å": "O 1.81, O 1.92, O 1.92, O 1.93", "guest_moves_Å": 1.6, "film's_largest_move_Å": 1.3}, {"top_eV": 2.17, "neighbours_at_the_top_Å": "O 1.82, O 2.03, O 2.19, O 2.20, O 2.34, O 2.40", "next_site_eV": 0.65, "neighbours_there_Å": "O 1.88, O 1.88, O 1.93, O 2.00, O 2.12", "guest_moves_Å": 2.8, "film's_largest_move_Å": 1.2, "lesser_sites_passed": 2}, {"top_eV": 1.95, "neighbours_at_the_top_Å": "O 1.80, O 1.87, O 1.97, O 2.08, O 2.30", "next_site_eV": 1.52, "neighbours_there_Å": "O 1.84, O 1.85, O 1.90, O 1.91", "guest_moves_Å": 2.9, "film's_largest_move_Å": 0.8, "lesser_sites_passed": 1}, {"top_eV": 2.15, "neighbours_at_the_top_Å": "O 1.84, O 1.92, O 2.02, O 2.25, O 2.50", "next_site_eV": 1.47, "neighbours_there_Å": "O 1.83, O 1.87, O 1.93, O 1.97", "guest_moves_Å": 1.6, "film's_largest_move_Å": 1.6}], "film's_bonds_changed_at_the_end": {"broken": {"Ta–O": 4}, "made": {"Ta–O": 1}}, "lasting_change_in_the_film_eV": 0.2}}}, "run_times": ["further relaxations at one charge, in r²SCAN at the searches' cutoff, in our DFT code, 3 runs (106 atoms): 121 to 138 s each on one H100.", "a stretch of the search for hops, in r²SCAN at the searches' cutoff, in our DFT code, 4 runs (106 atoms): 620 to 2,084 s each on one H100.", "bands that could complete a lower chain, in r²SCAN at the searches' cutoff, in our DFT code, 2 runs (106 atoms): 47 to 128 s each on one H100.", "single points in r²SCAN, with the search for lower states, in our DFT code, 10 runs (105 to 106 atoms): 97 to 1,048 s each on 8 vCPUs (AMD EPYC 9755).", "single points in r²SCAN, then r²SCAN+rVV10, then PBEsol, with the search for lower states, in our DFT code, 8 runs (106 atoms): 349 to 527 s each on 8 vCPUs (AMD EPYC 9755).", "single points in HSE06, then DD-PBE0, with the search for lower states, in our DFT code, 8 runs (106 atoms): 32 to 41 s each on one H100.", "relaxations of the film with the guest taken out, in r²SCAN at the searches' cutoff, in our DFT code, 3 runs (105 atoms): 215 to 274 s each on 4 vCPUs (AMD EPYC 9755).", "searches for saddles and their ends with a learned potential, and not DFT, 2 runs (106 atoms): 533 to 534 s each on one shared H100.", "saddles from proposed paths, in r²SCAN at the searches' cutoff, in our DFT code (106 atoms): 141 s on one H100."]}